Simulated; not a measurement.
{"title": "Ordered monolayers of R–SH (R = 1H,1H,2H,2H-perfluorohexyl) on bare monoclinic WO₃(001)", "method": "Plane-wave PAW DFT in VASP 6.6.1, at 0 K with no vibrations. rev-vdW-DF2 relaxed the structures, and r²SCAN+rVV10, optB88-vdW and BEEF-vdW are single points on those. The three vdW-DFs use VASP's recommended PAW datasets at 500 eV, and r²SCAN+rVV10 harder ones at 600 eV. The single points have real-space projectors, a dipole correction and on a metal a finer mesh of k-points than the relaxations. Smearing is Gaussian, of 0.15 eV on a metal and otherwise 0.03, and energies are extrapolated to none. At each density, rigid molecules with extended chains were packed from random starts, the learned potential PET-MAD-S with D3 relaxed and varied the best of those, and DFT relaxed the lowest few. The free molecule is the lowest of up to four conformers, with its chain extended. A second search on the potential began from the lowest arrangements of the heads and their protons that it had found with ethyl tails.", "known_errors": "This kind of calculation missed our marks against measured monolayers, each of which was compared at its measured density, or else at the one with the lowest energy per molecule. For 33 layers the change of work function was off by 0.5 to 0.6 eV (69 to 87%, by the functional), mostly too negative, which is about as poor as guessing one value. Only 8 of those were measured from a clean face, and there rev-vdW-DF2 was off by 0.4 eV (56%). The tilts of 22 were off by 23° (109%), mostly too large. The thicknesses of 13 were off by 18%, and the densities of 18 by 19%, both mostly too small. The energies are unchecked. A second, harder search of 55 random layers found a packing over 0.1 eV lower for 3 of them, by up to 0.3 eV (16%). It moved their changes of work function, which depend strongly on the packing, by about 0.14 eV (12%) on average, and by up to 1.6 eV. Finer k-points moved 16 layers' energies by at most 0.02 eV (0.3% on average). The layer is a perfect crystal with at most three molecules in its cell, on a flat face. So small a cell can space the heads unevenly, which overstates a layer's crowding. A real layer has disordered chains, domains and pinholes, and may rebuild the face, as thiolates do on Cu, Ag and Au by binding adatoms. The search started from the stated form of the head, with acidic protons free to move, so another form may be lower. No barrier to forming the layer, or to its falling apart, was calculated. The energies leave out the entropy that a gas loses on binding, and any solvent, so they don't by themselves say which density forms. ", "face": {"name": "bare monoclinic WO₃(001)", "made": "The slab was cut from the bulk crystal, with 4 layers of octahedra, of which the lowest 2 are held. Half of the outer W keep their upright O. Its back is bare and relaxed. It keeps the lattice constants of r²SCAN+rVV10, and was relaxed again in each layer's own cell.", "caveat": "The crystal's relaxed lattice is up to 2.5% from the measured one (Acta Cryst. B 25, 1420), and the slab's W planes lie 3 to 4% further apart than in that relaxed crystal."}, "molecule": {"formula": "C₆H₅F₉S", "smiles": "SCCC(F)(F)C(F)(F)C(F)(F)C(F)(F)F", "R": "1H,1H,2H,2H-perfluorohexyl"}, "equation": "R–SH → RS* + H*", "notation": "* marks what is on the face, and a negative energy is downhill from the clean face and the gas. The H* is on one of the face's anions. A tilt is from the face's normal, and the thickness runs from the clean face's highest atom to each molecule's highest, both other than H, and is averaged over the cell's molecules. The change of work function is that of the vacuum level over the face, against that under the slab. It leaves out band bending.", "layers": [{"molecules_per_nm²": 3.69, "area_per_molecule_Å²": 27.1, "molecules_in_the_cell": 2, "k_points": "2×2", "energy_of_the_equation_per_molecule_eV": {"rev-vdW-DF2": -1.37, "r²SCAN+rVV10": -1.5, "optB88-vdW": -1.73, "BEEF-vdW": -1.09}, "energy_per_area_in_rev-vdW-DF2_eV_per_nm²": -5.1, "change_of_work_function_eV": {"rev-vdW-DF2": -0.58, "r²SCAN+rVV10": -0.58, "optB88-vdW": -0.57, "BEEF-vdW": -0.53}, "tilt_of_each_tail_degrees": [25, 25], "thickness_Å": 8.0, "gauche_bonds_within_the_cell's_tails": 0, "each_molecule's_bonds_to_the_face_Å": ["S–W 2.84", "S–W 2.84"], "packings_relaxed_with_the_potential": 394, "DFT's_other_packings_above_it_eV_per_molecule": [0.01, 0.03], "doubts": ["Some of these results are doubtful; see the notes after them."], "notes_on_the_results": {"doubts": ["Protons moved as it relaxed. In each cell the molecules have given none to the face, where by the equation they give 2. The values are of the relaxed structure."]}}, {"molecules_per_nm²": 1.84, "area_per_molecule_Å²": 54.2, "molecules_in_the_cell": 1, "k_points": "2×2", "energy_of_the_equation_per_molecule_eV": {"rev-vdW-DF2": -1.31, "r²SCAN+rVV10": -1.45, "optB88-vdW": -1.65, "BEEF-vdW": -0.99}, "energy_per_area_in_rev-vdW-DF2_eV_per_nm²": -2.4, "change_of_work_function_eV": {"rev-vdW-DF2": -0.46, "r²SCAN+rVV10": -0.47, "optB88-vdW": -0.46, "BEEF-vdW": -0.44}, "tilt_of_each_tail_degrees": [69], "thickness_Å": 4.5, "gauche_bonds_within_the_cell's_tails": 0, "each_molecule's_bonds_to_the_face_Å": ["S–W 2.84"], "packings_relaxed_with_the_potential": 222, "DFT's_other_packings_above_it_eV_per_molecule": [0.0, 0.07], "doubts": ["Some of these results are doubtful; see the notes after them."], "notes_on_the_results": {"doubts": ["Protons moved as it relaxed. In each cell the molecules have given none to the face, where by the equation they give 1. The values are of the relaxed structure."]}}], "between_the_densities": {"molecules_per_nm²_with_the_lowest_energy_per_molecule": {"rev-vdW-DF2": 3.69, "r²SCAN+rVV10": 3.69, "optB88-vdW": 3.69, "BEEF-vdW": 3.69}, "one_density_is_within_0.05_eV_of_the_lowest_in_every_method": true, "energy_of_each_added_molecule_eV": {"from 1.84 to 3.69 per nm²": {"rev-vdW-DF2": -1.4, "r²SCAN+rVV10": -1.6, "optB88-vdW": -1.8, "BEEF-vdW": -1.2}}, "note": "An added molecule's energy is a small difference between two layers, which magnifies their errors several times."}, "structure_of_one_layer": {"molecules_per_nm²": 3.69, "cell_Å": [[5.187, 5.208, 0.0], [-5.229, 5.208, 0.0], [0.0, 0.0, 42.0]], "atoms_Å": ["O -0.80 6.32 1.00 held", "O -1.10 1.44 1.01 held", "O 2.88 4.85 2.70 held", "O -2.56 7.49 2.78 held", "O -4.86 5.13 2.78 held", "W 4.05 6.33 2.66 held", "W -1.08 6.26 2.66 held", "O -2.29 4.81 2.75 held", "O 0.05 7.77 3.19 held", "W -3.74 3.76 3.41 held", "W 1.56 3.66 3.41 held", "O 0.37 5.11 3.17 held", "O 2.63 7.51 3.17 held", "O 0.11 2.53 3.24 held", "O 4.07 5.95 4.96 held", "O -1.42 6.23 4.98 held", "O 1.92 3.69 5.10 held", "O -3.69 4.07 5.10 held", "O 0.40 7.39 6.67 held", "O -2.21 2.54 6.73 held", "O 0.05 4.71 6.72 held", "W -1.01 6.20 6.66 held", "W -1.07 1.10 6.66 held", "O 0.46 2.13 6.73 held", "O 2.63 5.15 7.22 held", "W 1.60 3.62 7.29 held", "W -3.71 3.69 7.29 held", "O -0.02 9.96 7.22 held", "O -2.19 7.70 7.23 held", "O -2.53 5.11 7.28 held", "O -0.68 6.24 8.86 held", "O -0.98 1.37 8.87 held", "O 1.51 8.46 9.00", "O 1.19 3.59 9.01", "O 3.12 4.65 10.55", "O -2.57 7.26 10.63", "O -4.63 5.12 10.65", "W 4.23 6.14 10.59", "W -1.04 6.20 10.59", "O -2.03 4.61 10.65", "O 0.02 7.75 11.12", "W 1.61 8.75 11.17", "W 1.57 3.60 11.16", "O 0.54 5.16 11.12", "O 2.68 7.22 11.12", "O 0.08 2.48 11.21", "O 4.23 5.74 12.76", "O -1.35 6.15 12.78", "O 2.00 3.59 12.88", "O -3.52 3.88 12.90", "O 0.59 7.18 14.54", "O -1.93 2.42 14.61", "O 0.11 4.58 14.59", "W -0.97 6.16 14.50", "W 4.34 6.03 14.51", "O 0.66 1.93 14.57", "O 2.74 5.09 15.06", "W 1.64 3.54 15.07", "W 1.74 8.66 15.10", "O 0.12 9.75 15.05", "O -1.99 7.66 15.04", "O -2.43 5.05 15.12", "O 1.77 8.31 16.80", "O 1.31 3.48 16.78", "S -0.47 6.23 17.30", "C -2.00 5.77 18.19", "C -1.63 5.21 19.56", "C -2.86 4.87 20.38", "F -3.66 3.94 19.73", "F -3.65 5.99 20.57", "C -2.49 4.27 21.78", "F -1.93 3.04 21.53", "F -1.54 5.07 22.35", "C -3.64 4.09 22.81", "F -4.60 3.28 22.26", "F -4.19 5.31 23.09", "C -3.23 3.46 24.18", "F -4.34 3.31 24.93", "F -2.64 2.26 24.02", "F -2.37 4.28 24.84", "H -2.58 6.70 18.26", "H -2.57 5.04 17.59", "H -1.04 5.94 20.13", "H -1.03 4.29 19.46", "S -0.66 1.31 17.30", "C -1.40 -0.12 18.15", "C -1.83 0.30 19.56", "C -2.41 -0.87 20.33", "F -1.53 -1.94 20.34", "F -3.57 -1.33 19.72", "C -2.77 -0.50 21.80", "F -1.66 0.06 22.38", "F -3.75 0.47 21.74", "C -3.27 -1.64 22.73", "F -2.32 -2.62 22.79", "F -4.42 -2.16 22.21", "C -3.57 -1.23 24.21", "F -4.08 -2.31 24.85", "F -2.45 -0.84 24.84", "F -4.48 -0.23 24.26", "H -2.25 -0.50 17.58", "H -0.61 -0.88 18.18", "H -2.59 1.09 19.53", "H -0.97 0.69 20.13", "H 0.15 5.01 17.38", "H 3.43 7.33 17.36"]}, "run_times": ["rev-vdW-DF2 relaxation of a molecule in VASP, with the learned potential PET-MAD-S choosing the steps (21 atoms): 427 s on 32 vCPUs (AMD EPYC).", "single points of a molecule in VASP, in rev-vdW-DF2, optB88-vdW, BEEF-vdW (21 atoms): 1,040 s on 32 vCPUs (AMD EPYC).", "single points of a molecule in VASP, in r²SCAN+rVV10 (21 atoms): 209 s on 32 vCPUs (AMD EPYC).", "search over packings with the learned potential PET-MAD-S and D3, 6 runs (82 to 106 atoms): 599 to 1,128 s each on 32 vCPUs (AMD EPYC, Intel Xeon).", "rev-vdW-DF2 relaxation in VASP, with the learned potential PET-MAD-S choosing the steps, 9 runs (64 to 106 atoms): 776 to 4,612 s each on 32 vCPUs (AMD EPYC, Intel Xeon).", "single points in VASP, in rev-vdW-DF2, optB88-vdW, BEEF-vdW, 3 runs (64 to 106 atoms): 479 to 823 s each on 32 vCPUs (AMD EPYC, Intel Xeon).", "single points in VASP, in r²SCAN+rVV10, 3 runs (64 to 106 atoms): 677 to 1,063 s each on 32 vCPUs (AMD EPYC, Intel Xeon).", "single points in VASP, in rev-vdW-DF2, with spin, 2 runs (85 to 106 atoms): 410 to 511 s each on 32 vCPUs (AMD EPYC).", "search over packings with the learned potential PET-MAD-S and D3, 6 runs (73 to 85 atoms): 320 to 891 s each on 16 vCPUs (AMD EPYC, Intel Xeon)."]}